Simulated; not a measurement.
{"formula": "In2Te2Se", "space_group": "Cc", "property": "Seebeck coefficient against doping and temperature", "of": {"carriers": "electrons"}, "method": {"name": "Boltzmann equation at a constant relaxation time, on HSE06's bands with spin–orbit coupling, as our own script fitted them to its levels and r²SCAN's", "program": "The DFT code and BoltzTraP2 26.3.1"}, "notes": ["BoltzTraP2 interpolated the bands from 192 k-points that symmetry leaves distinct, and misses further points near the edges by about 1 meV.", "Each mass is that of one parabolic band with as many electrons and the same conductivity or Seebeck coefficient.", "The values without an axis are for grains of all orientations side by side. In so low a symmetry the axes are the conductivity's principal ones, which are found anew at each doping and temperature.", "While one sign of carrier conducts, the coefficient depends on how the relaxation time changes with energy, and not on its length. The second set of values has scattering in proportion to the density of states, which in doped crystals missed measurements by more, nearly always falling short, and sometimes had the wrong sign.", "Doping only moves the Fermi level in the static crystal's bands, which is crude at 10²¹ per cm³. Phonon drag and polarons are left out, and whether the crystal can be so doped or so heated isn't calculated.", "The remaining notes are on the crystal's structure and ground state.", "The gap in r²SCAN+rVV10 is typically 20 to 30% too narrow, by our tests.", "With spin–orbit coupling a gap in r²SCAN+rVV10 is usually too narrow, so it needn't be nearer the real one than the gap without."], "caution": "Some of these results are doubtful; see the notes after them.", "values": {"net_doping_per_cm3": [1e+18, 1e+19, 1e+20, 1e+21], "seebeck_coefficient_microvolt_per_K": {"300 K": [-258, -99, -59, null], "600 K": [-362, -186, -122, null], "900 K": [-469, -287, -181, null]}, "seebeck_coefficient_with_scattering_by_density_of_states_microvolt_per_K": {"300 K": [-207, -60, 27, null], "600 K": [-291, -110, 22, null], "900 K": [-354, -164, -12, null]}, "seebeck_coefficient_by_axis_microvolt_per_K": {"best conducting": {"300 K": [-259, -99, -71, null], "600 K": [-369, -196, -143, null], "900 K": [-492, -312, -205, null]}, "second": {"300 K": [-257, -98, -54, null], "600 K": [-361, -184, -107, null], "900 K": [-458, -275, -161, null]}, "third": {"300 K": [-258, -98, -46, null], "600 K": [-356, -176, -104, null], "900 K": [-451, -268, -165, null]}}, "conductivity_over_relaxation_time_1e18_per_ohm_m_s": {"300 K": [0.17, 1.6, 10, null], "600 K": [0.15, 1.4, 9.6, null], "900 K": [0.12, 1.1, 8.5, null]}, "conductivity_over_relaxation_time_by_axis_1e18_per_ohm_m_s": {"best conducting": {"300 K": [0.17, 1.6, 12, null], "600 K": [0.16, 1.5, 12, null], "900 K": [0.14, 1.3, 11, null]}, "second": {"300 K": [0.17, 1.6, 11, null], "600 K": [0.15, 1.4, 9.4, null], "900 K": [0.12, 1.1, 7.9, null]}, "third": {"300 K": [0.16, 1.5, 7.6, null], "600 K": [0.14, 1.3, 7.3, null], "900 K": [0.11, 0.98, 6.5, null]}}, "undoped_seebeck_coefficient_microvolt_per_K": {"900 K": -502}, "undoped_seebeck_coefficient_with_scattering_by_density_of_states_microvolt_per_K": {"900 K": -816}, "undoped_seebeck_coefficient_by_axis_microvolt_per_K": {"best conducting": {"900 K": -360}, "second": {"900 K": -664}, "third": {"900 K": -489}}, "undoped_conductivity_over_relaxation_time_1e18_per_ohm_m_s": {"900 K": 0.00036}, "undoped_conductivity_over_relaxation_time_by_axis_1e18_per_ohm_m_s": {"best conducting": {"900 K": 0.00039}, "second": {"900 K": 0.00037}, "third": {"900 K": 0.00032}}, "undoped_carriers_of_each_sign_per_cm3": {"900 K": 2300000000000000.0}, "fermi_level_above_the_conduction_band_bottom_eV": {"300 K": [-0.01, 0.09, 0.32, null], "600 K": [-0.08, 0.06, 0.28, null], "900 K": [-0.2, 0.0, 0.23, null]}, "conductivity_mass_in_electron_masses": {"300 K": [0.17, 0.18, 0.28, null], "600 K": [0.19, 0.2, 0.29, null], "900 K": [0.23, 0.25, 0.33, null]}, "seebeck_mass_in_electron_masses": {"300 K": [0.16, 0.16, 0.43, null], "600 K": [0.18, 0.2, 0.49, null], "900 K": [0.28, 0.31, 0.58, null]}, "highest_power_factor_over_relaxation_time_1e10_W_per_m_K2_s": {"300 K": 9.9, "600 K": 33, "900 K": 56}, "doping_at_that_power_factor_per_cm3": {"300 K": 6e+20, "600 K": 7e+20, "900 K": 7e+20}, "seebeck_coefficient_at_that_power_factor_microvolt_per_K": {"300 K": -50, "600 K": -87, "900 K": -115}, "with_a_coefficient_of_at_least_100_microvolt_per_K": {"highest_power_factor_over_relaxation_time_1e10_W_per_m_K2_s": {"300 K": 1.6, "600 K": 31}, "doping_at_that_power_factor_per_cm3": {"300 K": 6e+18, "600 K": 4e+20}, "seebeck_coefficient_at_that_power_factor_microvolt_per_K": {"300 K": -129, "600 K": -101}}, "gap_of_these_bands_eV": 1.49}, "structure": {"cell": {"a": 7.445, "b": 12.829, "c": 7.536, "beta": 109.44}, "sites": [["In", "4a", 0, 0.0895, 0], ["In", "4a", 0.046, 0.2575, 0.5094], ["Te", "4a", 0.1494, 0.2773, 0.9034], ["Te", "4a", 0.1939, 0.076, 0.3937], ["Se", "4a", 0.1397, 0.4185, 0.3629]], "relaxed_in": "r²SCAN+rVV10", "starting_structure": "a calculated one, made by putting other elements into a structure from the Materials Project or the Crystallography Open Database and relaxing it with the learned potential PET-OMat"}, "ground_state": {"method": "r²SCAN+rVV10", "program": "dft", "energy_above_hull_meV_per_atom": 11, "magnetic_order": "none"}, "notes_on_the_results": {"notes": ["The bands are r²SCAN's, corrected by a fit to HSE06's own levels at 38 k-points. Near the edges the fit misses a point that is left out of it by about 4 meV, on average.", "The bands have a gap of 1.49 eV, against a gap of 1.17 eV in r²SCAN with spin–orbit coupling.", "Within 0.3 eV of their bottom, the conduction bands have minima at Γ (one valley) and at Γ (one valley, 0.25 eV higher).", "The undoped values hang on the gap, and the coefficient above all on the assumption that electrons and holes have the same relaxation time. At 900 K they hold only for a perfect crystal, since a real one's defects can outnumber so few carriers. At 900 K the coefficient can be tens of μV/K off, since the sums count no state over 18 kT from the Fermi level. At 300 and 600 K the gap is too wide for the sums to give them.", "A null Seebeck coefficient at one doping is where the Fermi level would lie over 0.5 eV beyond the gap, which wasn't calculated.", "The highest power factor is sought among the dopings of 10¹⁷ to 10²¹ per cm³ that give the coefficient the carriers' own sign, and leave the Fermi level within 0.5 eV of the gap. At 300 and 600 K it is still rising at one of those limits. At 300 and 600 K its coefficient is under 100 μV/K in size, so the carriers' own conduction of heat would leave a poor thermoelectric."], "on_the_method": {"known_error": "In our only tests with gaps over 1 eV in r²SCAN, on three oxides and TiCoSb, whose gaps reach 2.2 eV, it fell short of all 14 measured coefficients, typically by a third."}}, "run_times": {"this_property": ["r²SCAN single point, 2 runs (10 atoms): 18 s (3×3×3 k-mesh) and 29 s (5×5×5 k-mesh) on 4 vCPUs.", "r²SCAN single point with band energies, 2 runs (10 atoms, 3×3×3 k-mesh): 8 s (bands at 5 k-points) and 52 s (bands at 76 k-points) on 4 vCPUs.", "r²SCAN+SOC single point with band energies, 7 runs (10 atoms, 3×3×3 k-mesh): from 19 s (bands at 5 k-points) to 75 s (bands at 94 k-points) on 16 vCPUs, summing to 4.7 min.", "Gaussian-process model of a hybrid's correction to the bands, 3 runs: 2 s each on 4 vCPUs (AMD EPYC), summing to 6 s.", "HSE06+SOC single point with band energies, 3 runs (10 atoms, 18 k-points, light settings): from 2.8 min (bands at 9 k-points) to 3.7 min (bands at 12 k-points) on 32 vCPUs (AMD EPYC), summing to 9.5 min.", "BoltzTraP2, band interpolation and Boltzmann transport (10 atoms, 18 bands, 192 irreducible k-points): 19 s on 4 vCPUs (AMD EPYC).", "BoltzTraP2, band interpolation and search for valleys (10 atoms, 18 bands, 192 irreducible k-points): 15 s on 4 vCPUs (AMD EPYC).", "Together these used 6.5 vCPU-hours."]}}